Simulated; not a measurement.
{"title": "On α-AlF₃(01-12) with one added AlF₃ unit, one Al atom takes 2 acnac in exchange for the surface's halide", "sort": "ligand exchange", "process": "A model of a step in thermal atomic layer etching. Materials and reagents are varied systematically, so this pair needn't be a known or workable etch.", "surface": "α-AlF₃(01-12) with one added AlF₃ unit. The reacting atom is the added Al. It starts with 5 F as neighbours, of which 1 F is terminal.", "notation": "Each energy is that of its equation's right side less the left, so it's negative where energy is released. What isn't in square brackets is a gas. acnac is 4-iminopent-2-en-2-olate.", "series": [{"series": "On fluorides and fluorinated surfaces, a metal atom takes 2 acnac in exchange for the surface's halide", "what_changes": "the surface", "here": "α-AlF₃(01-12) with one added AlF₃ unit"}, {"series": "On surfaces of AlF₃, a metal atom takes 2 acnac in exchange for the surface's halide", "what_changes": "the face or the site", "here": "α-AlF₃(01-12) with one added AlF₃ unit"}, {"series": "On α-AlF₃(01-12) with one added AlF₃ unit, one Al atom takes 2 of an anionic ligand in exchange for the surface's halide", "what_changes": "the ligand", "here": "acnac"}, {"series": "On α-AlF₃(01-12) with one added AlF₃ unit, one Al atom takes one acnac after another", "what_changes": "their number", "here": 2}], "method": {"slab": "The slab was cut from the crystal, at r²SCAN+rVV10's lattice, as a stoichiometric and nonpolar one whose ending the learned potential PET-MAD chose. Both its sides were relaxed in r²SCAN+rVV10 before its lowest atoms were held. One formula unit was then put on top, in the lowest place that the potential found, as a model of a rough surface. For this record DFT relaxed all but the 56 held atoms of the slab's 196 (Al₄₉F₁₄₇), in a periodic cell of 13.87 by 13.87 Å at 88° (1.92 nm²) that is 32.5 Å high.", "dft": "Plane-wave PAW DFT in our DFT code, with a cutoff of 570 eV (around which the plane waves fade out), the Γ point alone, Gaussian smearing of 0.02 eV and a dipole correction. Each gas is one molecule in a box, at the same cutoff. Structures were converged on r²SCAN+rVV10's own forces, to 0.03 eV/Å unless a doubt says otherwise, by our optimiser, in which a learned potential only chooses the next point. Each energy is then a single point with a search for lower electronic states, magnetic ones included. The values in HSE06-D3(BJ), rev-vdW-DF2, RPBE and ωB97M-V are such single points on r²SCAN+rVV10's structures, and not those methods' own minima or saddles. RPBE has no dispersion term, so can put a state that dispersion binds, as it does a large adsorbed molecule, far too high.", "search": "Each changed surface was searched with the potential PET-MAD-S 1.6, learned from r²SCAN without spin, with D3(BJ) added, in 288 to 480 relaxations from random starts, short hot dynamics, ligands placed anew and hops of anions. Only forms in which every ligand is whole and bonded to the reacting atom, and no other metal atom has moved by over 1.6 Å, were counted. Those counts include a deeper search, from new starts and with more moves of anions, for the surface with 2 acnac on its Al atom and 2 F fewer and the surface without its Al atom and 3 F. The vacancy was also searched without the limit on moves, which gained 0.1 eV at most. More starts were then made from these states' forms and their relatives' (with other ligands, or more or fewer, on this slab or a like one), and most were first relaxed and ranked with a second learned potential. Such a start led DFT to the given form of [the surface with 1 acnac on its Al atom and 1 F fewer] and [the surface with 2 acnac on its Al atom and 2 F fewer]. This record's counts and times leave out that ranking, and the starts that weren't kept. Molecules' shapes and spins were searched with the learned potential OrbMol-v2. DFT relaxed the lowest one or few of each, and its own lowest is given. A lower form may exist.", "crystal": "The bulk crystal is AlF₃ in the space group R-3c, relaxed in r²SCAN+rVV10, with a 5×5×5 mesh of k-points."}, "known_errors": ["This sort missed our check against the temperatures at which chlorosilanes and TiCl₄ begin to etch fluoride powders, which tests only an order. Over 17 cases, the energy of an atom's whole removal from one flat face in r²SCAN+rVV10 put 28 of 38 like pairs (74%) in the measured order, where the mark was 75% and chance gives 50%. Those cases rest on seven slabs, and no other ligand or sort of surface was tested.", "A search with twice the effort and another seed led DFT to a form of one of the changed surfaces over 0.1 eV lower in 11 of 46 repeated cases (by up to 1.33 eV). Those repeats were made without any deeper search. On halides, slabs with 1.5 to 2.1 times the atoms changed 12 cases' energies by 0.076 eV on average (2.1% of their mean size), and by at most 0.22. VASP, on the same structures and where it found the same total moments, changed 26 cases' energies by 0.035 eV on average (1.3% of their mean size), and by at most 0.18. A finer k-mesh changed 24 cases' energies by 0.007 eV on average (0.2% of their mean size), and by at most 0.08.", "With two or more ligands on the atom, one search alone can miss a far lower form. ", "Molecules and crystals passed our check of the changes between like cases, against measured or tabulated enthalpies, which include the vibrations that these energies lack. r²SCAN+rVV10's mean errors, with their shares of the enthalpies' mean size, were 0.17 eV (5%) for 19 sublimations of halides, 0.10 eV (9%) for 13 gaseous dimers and adducts, 0.31 eV (33%) for 9 gas reactions that each exchange two to four F for Cl (half of it from InF₃ alone) and 0.33 eV (35%) for 4 reactions that form gaseous acetylacetonates. In the first two groups its values mostly lie above the enthalpies. On r²SCAN+rVV10's structures the four shares were 4, 8, 50 and 52% in HSE06-D3(BJ); 11, 10, 39 and 46% in rev-vdW-DF2; 43, 42, 41 and 53% in RPBE; 4, 5, 35 and 24% in ωB97M-V.", "Energies are electronic ones, extrapolated to no smearing, with no zero-point, thermal or entropy terms and no spin–orbit coupling. They hold for this slab and coverage, and the slab's size wasn't varied for this case.", "These are differences between minima. No barrier was calculated, nor any decomposition of the ligands, and each gas is the one written molecule, though some would condense or form larger ones."], "values": [{"quantity": "energy to take up the last ligand from its acid", "definition": "[the surface with 1 acnac on its Al atom and 1 F fewer] + Hacnac → [the surface with 2 acnac on its Al atom and 2 F fewer] + HF", "eV": {"r²SCAN+rVV10": -0.62, "HSE06-D3(BJ)": -0.71, "rev-vdW-DF2": -0.62, "ωB97M-V": -0.54}}, {"quantity": "energy for the atom to leave with its ligands", "definition": "[the surface with 2 acnac on its Al atom and 2 F fewer] → [the surface without its Al atom and 3 F] + AlF(acnac)₂", "eV": {"r²SCAN+rVV10": 4.01, "HSE06-D3(BJ)": 3.76, "rev-vdW-DF2": 3.42, "RPBE": 1.32, "ωB97M-V": 3.96}, "agreement": "The 4 methods with dispersion agree on the sign, and span 0.59 eV, or 15% of r²SCAN+rVV10's value. RPBE, without dispersion, has the same sign as r²SCAN+rVV10."}, {"quantity": "energy for the atom to leave as its plain halide", "definition": "[the starting surface] → [the surface without its Al atom and 3 F] + AlF₃", "eV": {"r²SCAN+rVV10": 3.51, "HSE06-D3(BJ)": 3.19, "rev-vdW-DF2": 2.85, "RPBE": 1.82, "ωB97M-V": 3.32}, "agreement": "The 4 methods with dispersion agree on the sign, and span 0.66 eV, or 19% of r²SCAN+rVV10's value. RPBE, without dispersion, has the same sign as r²SCAN+rVV10."}, {"quantity": "energy of the whole removal from this site", "definition": "[the starting surface] + 2 Hacnac → [the surface without its Al atom and 3 F] + AlF(acnac)₂ + 2 HF", "eV": {"r²SCAN+rVV10": 2.61, "HSE06-D3(BJ)": 2.29, "rev-vdW-DF2": 2.16, "RPBE": 1.51, "ωB97M-V": 2.42}, "agreement": "The 4 methods with dispersion agree on the sign, and span 0.45 eV, or 17% of r²SCAN+rVV10's value. RPBE, without dispersion, has the same sign as r²SCAN+rVV10."}, {"quantity": "energy of the whole removal from the bulk crystal", "definition": "[one Al atom's share of the bulk crystal] + 2 Hacnac → AlF(acnac)₂ + 2 HF", "eV": {"r²SCAN+rVV10": 2.53, "HSE06-D3(BJ)": 2.23, "rev-vdW-DF2": 2.14, "RPBE": 1.51, "ωB97M-V": 2.36}, "agreement": "The 4 methods with dispersion agree on the sign, and span 0.39 eV, or 15% of r²SCAN+rVV10's value. RPBE, without dispersion, has the same sign as r²SCAN+rVV10."}], "states": {"about": "All of these are r²SCAN+rVV10's, unless a key names another method. An atom's number is its place in the cell, and a bonded neighbour is any atom within about 1.3 times the sum of the covalent radii. A slab's gap and edges are those of the whole thin slab at its k-points, surface states and underside included, so they aren't the material's own. Where a molecule has no bound empty level, its LUMO is a state of its box. The dipole is the whole cell's, and is positive where its positive end is on top. Numbers differ from state to state. Positions are those of the reacting atom, its ligands and their bonded neighbours, or of the atoms around a vacancy, with the vacuum along +z.", "each": [{"state": "the starting surface", "formula": "Al₄₉F₁₄₇", "bonded_neighbours_Å": {"Al193": "F195 1.63, F181 1.83, F196 1.84, F194 1.84, F183 1.85"}, "bonds_that_tie_it_to_the_surface_Å": {"Al193": [1.83, 1.84, 1.84, 1.85]}, "bader_charges_e": {"Al193": 2.64}, "gap_eV": {"r²SCAN+rVV10": 6.67, "HSE06-D3(BJ)": 8.11}, "band_edges_from_the_vacuum_eV": {"r²SCAN+rVV10": {"highest_filled": -9.94, "lowest_empty": -3.27}, "HSE06-D3(BJ)": {"highest_filled": -11.13, "lowest_empty": -3.02}}, "dipole_e_Å": 0.18, "positions_Å": "F181 3.50 0.83 16.38; F183 1.04 3.36 16.57; Al193 2.30 2.06 16.99; F194 1.07 0.82 16.41; F195 2.34 2.02 18.61; F196 3.59 3.25 16.41"}, {"state": "the surface with 1 acnac on its Al atom and 1 F fewer", "formula": "Al₄₉C₅H₈NOF₁₄₆", "other_starts_relaxed_by_dft_lie_higher_by_eV": [0.27, 0.27, 0.56, 0.58], "bonded_neighbours_Å": {"Al192": "F194 1.64, F181 1.85, F195 1.86, F193 1.86, O196 1.93"}, "bonds_that_tie_it_to_the_surface_Å": {"Al192": [1.85, 1.86, 1.86]}, "ligands'_bonds_to_metal_atoms_Å": ["acnac: O196–Al45 1.86, O196–Al192 1.93, N202–Al44 1.96"], "rise_from_its_starting_place_Å": -0.12, "bader_charges_e": {"Al192": 2.63, "O196": -1.45, "N202": -1.44, "sum over the ligands": -0.77}, "gap_eV": {"r²SCAN+rVV10": 4.49, "HSE06-D3(BJ)": 5.51}, "dipole_e_Å": 1.33}, {"state": "the surface with 2 acnac on its Al atom and 2 F fewer", "formula": "Al₄₉C₁₀H₁₆N₂O₂F₁₄₅", "other_starts_relaxed_by_dft_lie_higher_by_eV": [0.3, 0.41, 0.75, 0.87], "bonded_neighbours_Å": {"Al192": "F181 1.79, F193 1.91, O210 1.81, N216 1.87, N201 1.89"}, "bonds_that_tie_it_to_the_surface_Å": {"Al192": [1.79, 1.91]}, "ligands'_bonds_to_metal_atoms_Å": ["acnac: O195–Al45 1.80, N201–Al192 1.89", "acnac: O210–Al192 1.81, N216–Al192 1.87"], "rise_from_its_starting_place_Å": 0.74, "bader_charges_e": {"Al192": 2.59, "O195": -1.38, "N201": -1.49, "O210": -1.37, "N216": -1.51, "sum over the ligands": -1.58}, "gap_eV": {"r²SCAN+rVV10": 3.5, "HSE06-D3(BJ)": 4.33}, "band_edges_from_the_vacuum_eV": {"r²SCAN+rVV10": {"highest_filled": -6.12, "lowest_empty": -2.61}, "HSE06-D3(BJ)": {"highest_filled": -6.59, "lowest_empty": -2.26}}, "dipole_e_Å": 1.93, "positions_Å": "Al45 0.58 3.85 14.90; F181 3.55 0.68 16.38; Al192 2.42 0.32 17.72; F193 1.03 0.23 16.43; O195 0.45 4.15 16.67; C196 1.07 4.92 17.53; C197 0.85 6.40 17.43; C198 1.90 4.45 18.51; C199 2.36 3.11 18.70; C200 3.57 2.96 19.56; N201 1.81 2.06 18.14; H202 -0.17 6.63 17.12; H203 1.60 6.83 16.75; H204 1.04 6.89 18.39; H205 2.37 5.20 19.13; H206 3.70 3.84 20.20; H207 4.44 2.89 18.90; H208 3.53 2.06 20.17; H209 1.01 2.35 17.57; O210 3.83 0.18 18.84; C211 4.43 -0.88 19.30; C212 5.77 -0.64 19.91; C213 3.87 -2.14 19.24; C214 2.61 -2.39 18.66; C215 2.08 -3.79 18.68; N216 1.89 -1.44 18.09; H217 5.69 0.13 20.68; H218 6.19 -1.55 20.33; H219 6.44 -0.25 19.14; H220 4.42 -2.98 19.65; H221 2.22 -4.23 19.66; H222 1.03 -3.83 18.40; H223 2.65 -4.41 17.97; H224 1.04 -1.80 17.67"}, {"state": "Hacnac", "formula": "C₅H₉NO", "bonded_neighbours_Å": {"H1": "N8 1.02"}, "bader_charges_e": {"H1": 0.51, "O2": -1.21, "N8": -1.28}}, {"state": "HF", "formula": "HF", "bonded_neighbours_Å": {"H1": "F2 0.92"}, "bader_charges_e": {"H1": 0.72, "F2": -0.72}}, {"state": "the surface without its Al atom and 3 F", "formula": "Al₄₈F₁₄₄", "bonded_neighbours_Å": {"F180": "Al35 1.66", "F192": "Al45 1.66", "Al45": "F192 1.66, F173 1.84, F169 1.84, F182 1.85, F174 1.86, F168 1.90", "Al34": "F150 1.73, F173 1.76, F149 1.76, F148 1.76, F152 1.76", "Al47": "F146 1.73, F65 1.75, F169 1.76, F145 1.76, F175 1.76", "F182": "Al16 1.76, Al45 1.85", "Al16": "F101 1.73, F102 1.75, F100 1.76, F182 1.76, F103 1.76"}, "gap_eV": {"r²SCAN+rVV10": 6.76, "HSE06-D3(BJ)": 8.2}, "dipole_e_Å": 0.0, "positions_Å": "Al16 -2.95 3.88 14.53; Al34 3.98 3.88 14.53; Al45 0.55 3.86 14.92; Al47 0.38 0.41 14.53; F180 3.59 0.81 16.50; F182 -1.21 4.09 14.41; F192 0.24 4.27 16.49"}, {"state": "AlF(acnac)₂", "formula": "AlC₁₀H₁₆N₂O₂F", "other_starts_relaxed_by_dft_lie_higher_by_eV": [0.16], "bonded_neighbours_Å": {"Al1": "F2 1.68, O18 1.88, O3 1.89, N9 1.91, N24 1.91"}, "bader_charges_e": {"Al1": 2.59, "F2": -0.89, "O3": -1.34, "N9": -1.43, "O18": -1.34, "N24": -1.43}, "homo_lumo_gap_eV": {"r²SCAN+rVV10": 3.5, "HSE06-D3(BJ)": 4.29}, "positions_Å": "Al1 11.15 9.65 7.93; F2 11.58 9.09 6.41; O3 9.51 8.74 8.06; C4 8.31 9.14 7.83; C5 7.27 8.07 7.79; C6 7.97 10.47 7.64; C7 8.91 11.51 7.71; C8 8.44 12.93 7.53; N9 10.19 11.30 7.91; H10 7.27 7.53 8.74; H11 6.27 8.46 7.60; H12 7.53 7.34 7.01; H13 6.93 10.72 7.46; H14 8.88 13.57 8.29; H15 8.77 13.30 6.56; H16 7.35 13.01 7.58; H17 10.74 12.15 7.94; O18 12.68 10.71 8.22; C19 13.76 10.46 8.86; C20 14.88 11.44 8.66; C21 13.92 9.37 9.71; C22 12.90 8.44 9.96; C23 13.15 7.32 10.91; N24 11.72 8.52 9.36; H25 14.53 12.44 8.94; H26 15.76 11.19 9.25; H27 15.14 11.47 7.60; H28 14.86 9.24 10.22; H29 12.27 7.12 11.52; H30 13.37 6.41 10.35; H31 14.00 7.52 11.57; H32 11.08 7.79 9.65"}, {"state": "AlF₃", "formula": "AlF₃", "bonded_neighbours_Å": {"Al1": "F4 1.63, F3 1.63, F2 1.63"}, "bader_charges_e": {"Al1": 2.6, "F4": -0.87}}]}, "run_times": ["r²SCAN+rVV10 relaxation in our DFT code, with the learned potential PET-MAD choosing the steps, 13 runs (192 to 224 atoms): 95 to 519 s each on 16 vCPUs (AMD EPYC, AMD EPYC 9755, Intel Xeon, Intel Xeon 6975P-C).", "r²SCAN+rVV10 single point in our DFT code, with a search for lower electronic states, 13 runs (192 to 224 atoms): 101 to 567 s each on 16 vCPUs (AMD EPYC, AMD EPYC 9755, Intel Xeon, Intel Xeon 6975P-C).", "search for low forms with the learned potential PET-MAD and D3(BJ), 7 runs (192 to 224 atoms): 3,678 to 9,379 s each on 16 vCPUs (AMD EPYC).", "search for low forms with the learned potential PET-MAD and D3(BJ) (196 atoms): 4,768 s on 32 vCPUs (AMD EPYC).", "rev-vdW-DF2 single point in our DFT code, with a search for lower electronic states, 5 runs (192 to 224 atoms): 75 to 218 s each on 16 vCPUs (AMD EPYC, AMD EPYC 9755).", "RPBE single point in our DFT code, with a search for lower electronic states, 5 runs (192 to 224 atoms): 63 to 157 s each on 16 vCPUs (AMD EPYC, AMD EPYC 9755, Intel Xeon).", "HSE06-D3(BJ) single point in our DFT code, with a search for lower electronic states (196 atoms): 17 s on one H200.", "ωB97M-V single point in our DFT code, with a search for lower electronic states (196 atoms): 52 s on one H200.", "HSE06-D3(BJ) single point in our DFT code, with a search for lower electronic states, 2 runs (210 to 224 atoms): 25 to 43 s each on one H100.", "ωB97M-V single point in our DFT code, with a search for lower electronic states, 2 runs (210 to 224 atoms): 62 s each on one H100.", "search for a molecule's low forms with the learned potential OrbMol-v2, 4 runs (2 to 32 atoms): 16 to 165 s each on 8 vCPUs (AMD EPYC, Intel Xeon).", "r²SCAN+rVV10 relaxation of a molecule in our DFT code, with the learned potential OrbMol-v2 choosing the steps, 5 runs (2 to 32 atoms): 12 to 297 s each on 16 vCPUs (AMD EPYC, Intel Xeon).", "r²SCAN+rVV10 single point of a molecule in our DFT code, with a search for lower electronic states, 3 runs (2 to 16 atoms): 29 to 53 s each on 8 vCPUs (AMD EPYC).", "rev-vdW-DF2 single point of a molecule in our DFT code, with a search for lower electronic states, 3 runs (2 to 16 atoms): 18 to 33 s each on 8 vCPUs (AMD EPYC).", "RPBE single point of a molecule in our DFT code, with a search for lower electronic states, 3 runs (2 to 16 atoms): 9 to 18 s each on 8 vCPUs (AMD EPYC).", "HSE06-D3(BJ) single point of a molecule in our DFT code, with a search for lower electronic states (16 atoms): 19 s on one H200.", "ωB97M-V single point of a molecule in our DFT code, with a search for lower electronic states (16 atoms): 20 s on one H200.", "HSE06-D3(BJ) single point of a molecule in our DFT code, with a search for lower electronic states, 2 runs (2 to 4 atoms): 19 to 20 s each on 8 vCPUs (AMD EPYC).", "ωB97M-V single point of a molecule in our DFT code, with a search for lower electronic states, 2 runs (2 to 4 atoms): 63 to 66 s each on 8 vCPUs (AMD EPYC).", "HSE06-D3(BJ) single point in our DFT code, with a search for lower electronic states, 2 runs (192 atoms): 418 to 428 s each on 16 vCPUs (AMD EPYC).", "ωB97M-V single point in our DFT code, with a search for lower electronic states, 2 runs (192 atoms): 1,727 to 2,219 s each on 16 vCPUs (AMD EPYC).", "r²SCAN+rVV10 single point of a molecule in our DFT code, with a search for lower electronic states, 2 runs (32 atoms): 74 to 81 s each on 16 vCPUs (AMD EPYC).", "rev-vdW-DF2 single point of a molecule in our DFT code, with a search for lower electronic states (32 atoms): 97 s on 16 vCPUs (Intel Xeon).", "RPBE single point of a molecule in our DFT code, with a search for lower electronic states (32 atoms): 41 s on 16 vCPUs (Intel Xeon).", "HSE06-D3(BJ) single point of a molecule in our DFT code, with a search for lower electronic states (32 atoms): 14 s on one H100.", "ωB97M-V single point of a molecule in our DFT code, with a search for lower electronic states (32 atoms): 28 s on one H100.", "r²SCAN+rVV10 single point of the bulk crystal in our DFT code, with a search for lower electronic states (8 atoms): 4 s on 16 vCPUs (AMD EPYC).", "rev-vdW-DF2 single point of the bulk crystal in our DFT code, with a search for lower electronic states (8 atoms): 4 s on 16 vCPUs (AMD EPYC).", "RPBE single point of the bulk crystal in our DFT code, with a search for lower electronic states (8 atoms): 3 s on 16 vCPUs (AMD EPYC).", "HSE06-D3(BJ) single point of the bulk crystal in our DFT code, with a search for lower electronic states (8 atoms): 42 s on 16 vCPUs (AMD EPYC).", "ωB97M-V single point of the bulk crystal in our DFT code, with a search for lower electronic states (8 atoms): 23 s on one H200."]}